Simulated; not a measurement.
{"material": "amorphous Sc₀.₆Al₀.₄O₁.₅ on AlGaAs₂", "family": "amorphous insulators on silicon, germanium and other cubic channels", "design": {"channel": "AlGaAs2", "host": "Sc", "guest": "Al", "share": 0.4, "nitrogen": 0}, "what": "one periodic stack of amorphous Sc₀.₆Al₀.₄O₁.₅ and AlGaAs₂(001), with two interfaces", "formula": "Al47Ga24Sc35As40O99", "method": "A stack is periodic, with two abrupt interfaces on AlGaAs₂(001), and has no native oxide, interlayer, hydrogen or fixed charge. Both of the channel's faces end in Al and Ga. The insulator has just enough extra anions to take the electrons of the faces' cut bonds. The channel is an unstrained, ordered cell of eight atoms, and not a random alloy. The insulator was melted and quenched between the faces by the learned potential PET-MAD, with every mass set to 25 u, under restraints that keep the channel whole, its back bonds free of anions, the anions apart and the film unpolarised. Then r²SCAN relaxed it for up to about eight steps at one k-point, with the channel's inner planes held, and lined up the two sides by the potentials at their atoms. The insulator's edges are medians over 6 cells of the glass alone, which PET-MAD quenched and r²SCAN relaxed. They are from PBE0 with 1/ε∞ of exact exchange, in one snapshot of PET-MAD's zero-point and 300 K vibrations. The channel's edges are HSE06's at r²SCAN's lattice, with the valence edge raised as spin–orbit coupling raises r²SCAN's. The code is our DFT code, but for the channel's lattice and spin–orbit shift and the glass's ε∞, which are VASP's.", "check_against_measurements": {"summary": "This method failed its check, against internal photoemission from one group on 12 channels and photoemission from seven groups on silicon. Between channels, a change in the insulator's conduction edge over the channel's valence edge was 0.68 eV off (root mean square), where 0.5 was allowed and predicting no change gives 0.70. A change of insulator was 0.69 eV off for electrons, against 0.64, and 0.87 for holes, against 0.92. Without silica, both were about twice as far off as predicting no change. Against internal photoemission, the conduction edges of insulators other than silica lay 0.5 eV too low on silicon, on average, and 0.5 eV too high on germanium. Barriers for holes were 0.7 eV too high on average, and Al₂O₃'s and HfO₂'s on silicon 0.9 to 2.3 eV too high. Nine of the alloy channels weren't compared, SiGe among them. The channel's gap, which the barrier for electrons subtracts, is unchecked, as are the density, the permittivity and the bonds.", "properties": {}}, "caveats": ["The potential feels no long-range field, and it sets where the ions near the interface end up, and so the interface's dipole. Melting eight pairs again in r²SCAN moved their mean barriers by up to 0.7 eV, and the standard errors leave that out.", "A stack has a gap if r²SCAN gives it over 0.3 eV at its one k-point. The others are averaged in, and the mean is unsound if they are the majority.", "By our own rule, a cell is partly crystallised if its cations' strongest Bragg peak is over half a perfect crystal's. Glassy ones have 0.15 to 0.4 of it, and some lie between.", "The hybrid's gaps of these glasses can miss those of real films by about 2 eV either way. Silica's is 9.9 eV against a measured 8.9 (Afanas'ev and Stesmans, 2000)."], "this_stack": {"electron_barrier_ev": 1.072, "hole_barrier_ev": 3.645, "r2scan_gap_at_one_k_point_ev": 2.003}, "mean_of_all_stacks": {"electron_barrier_ev": 1.569, "hole_barrier_ev": 3.147, "percent_with_a_gap": 100.0}, "partly_crystallised": false, "strongest_bragg_peak_of_the_cations": 0.196, "mean_atom_of_the_channel_faces": {"bonds_to_insulator_anions": 2.062, "bonds_to_insulator_cations": 0.5, "bonds_along_the_face": 0.0, "share_with_under_four_bonds": 0.062}, "largest_force_left_ev_angstrom": 0.119, "quench_ps": 13.8, "structure_from_learned_potential": {"lattice_angstrom": [[11.347, 0.0, 0.0], [0.0, 11.347, 0.0], [0.0, 0.0, 31.892]], "sites_fractional": [["Al", 0.0687, 0.0033, 0.4617], ["Ga", 0.221, 0.2275, 0.429], ["Al", 0.9725, 0.6251, 0.4651], ["Ga", 0.2483, 0.7297, 0.4444], ["Al", 0.5262, 0.0331, 0.4527], ["Ga", 0.7494, 0.2442, 0.433], ["Al", 0.5421, 0.5336, 0.4574], ["Ga", 0.75, 0.7469, 0.4417], ["As", 0.1084, 0.3904, 0.4057], ["As", 0.3874, 0.1247, 0.4009], ["As", 0.1355, 0.8785, 0.4024], ["As", 0.3895, 0.6141, 0.405], ["As", 0.6246, 0.3912, 0.4026], ["As", 0.8919, 0.1148, 0.4001], ["As", 0.6205, 0.8836, 0.4042], ["As", 0.8817, 0.6321, 0.3962], ["Al", 0.0018, 0.2532, 0.3572], ["Ga", 0.2548, 0.0006, 0.3557], ["Al", 0.0069, 0.7593, 0.3553], ["Ga", 0.2494, 0.4933, 0.359], ["Al", 0.5046, 0.2579, 0.3564], ["Ga", 0.7546, 0.003, 0.3572], ["Al", 0.5003, 0.7507, 0.3584], ["Ga", 0.7531, 0.501, 0.3552], ["As", 0.1246, 0.125, 0.3113], ["As", 0.3754, 0.375, 0.3113], ["As", 0.1246, 0.625, 0.3113], ["As", 0.3754, 0.875, 0.3113], ["As", 0.6246, 0.125, 0.3113], ["As", 0.8754, 0.375, 0.3113], ["As", 0.6246, 0.625, 0.3113], ["As", 0.8754, 0.875, 0.3113], ["Al", 0.0, 0.0, 0.2669], ["Ga", 0.25, 0.25, 0.2669], ["Al", 0.0, 0.5, 0.2669], ["Ga", 0.25, 0.75, 0.2669], ["Al", 0.5, 0.0, 0.2669], ["Ga", 0.75, 0.25, 0.2669], ["Al", 0.5, 0.5, 0.2669], ["Ga", 0.75, 0.75, 0.2669], ["As", 0.1246, 0.375, 0.2224], ["As", 0.3754, 0.125, 0.2224], ["As", 0.1246, 0.875, 0.2224], ["As", 0.3754, 0.625, 0.2224], ["As", 0.6246, 0.375, 0.2224], ["As", 0.8754, 0.125, 0.2224], ["As", 0.6246, 0.875, 0.2224], ["As", 0.8754, 0.625, 0.2224], ["Al", 0.0, 0.25, 0.1779], ["Ga", 0.25, 0.0, 0.1779], ["Al", 0.0, 0.75, 0.1779], ["Ga", 0.25, 0.5, 0.1779], ["Al", 0.5, 0.25, 0.1779], ["Ga", 0.75, 0.0, 0.1779], ["Al", 0.5, 0.75, 0.1779], ["Ga", 0.75, 0.5, 0.1779], ["As", 0.1246, 0.125, 0.1334], ["As", 0.3754, 0.375, 0.1334], ["As", 0.1246, 0.625, 0.1334], ["As", 0.3754, 0.875, 0.1334], ["As", 0.6246, 0.125, 0.1334], ["As", 0.8754, 0.375, 0.1334], ["As", 0.6246, 0.625, 0.1334], ["As", 0.8754, 0.875, 0.1334], ["Al", 0.9992, 0.0026, 0.0883], ["Ga", 0.2516, 0.2451, 0.0872], ["Al", 0.9946, 0.5044, 0.0885], ["Ga", 0.2521, 0.7473, 0.0886], ["Al", 0.4957, 0.0014, 0.0859], ["Ga", 0.7514, 0.2468, 0.0896], ["Al", 0.4996, 0.5011, 0.0882], ["Ga", 0.7432, 0.7548, 0.0876], ["As", 0.1139, 0.3665, 0.0471], ["As", 0.3689, 0.1207, 0.0373], ["As", 0.1204, 0.8703, 0.0464], ["As", 0.3807, 0.6272, 0.0412], ["As", 0.6193, 0.366, 0.0464], ["As", 0.8735, 0.1237, 0.0425], ["As", 0.6126, 0.8686, 0.0393], ["As", 0.8664, 0.6337, 0.043], ["Al", 0.9609, 0.2834, 0.9997], ["Ga", 0.2466, 0.9688, 0.9963], ["Al", 0.0159, 0.7351, 0.9991], ["Ga", 0.2296, 0.5061, 0.0086], ["Al", 0.5274, 0.2243, 0.9972], ["Ga", 0.7353, 0.0053, 0.9997], ["Al", 0.4624, 0.773, 0.9887], ["Ga", 0.7508, 0.4879, 0.0052], ["O", 0.1505, 0.1373, 0.4707], ["O", 0.1516, 0.8658, 0.8641], ["Sc", 0.0293, 0.8892, 0.9056], ["Sc", 0.969, 0.1555, 0.7476], ["O", 0.5888, 0.01, 0.8974], ["O", 0.831, 0.4856, 0.8624], ["O", 0.9386, 0.0362, 0.7959], ["O", 0.1143, 0.9165, 0.6523], ["Al", 0.0746, 0.4656, 0.5692], ["O", 0.82, 0.2712, 0.6071], ["O", 0.2351, 0.6887, 0.8099], ["O", 0.4446, 0.5958, 0.7161], ["O", 0.7535, 0.6751, 0.5661], ["O", 0.9836, 0.8143, 0.7409], ["Sc", 0.3466, 0.7972, 0.7793], ["O", 0.6363, 0.7389, 0.6495], ["Al", 0.1022, 0.1268, 0.9338], ["Sc", 0.7918, 0.7783, 0.6833], ["O", 0.8367, 0.4643, 0.7643], ["Al", 0.6122, 0.6245, 0.9168], ["O", 0.8672, 0.3946, 0.9826], ["O", 0.3879, 0.8185, 0.855], ["Sc", 0.4126, 0.8653, 0.5344], ["Sc", 0.0706, 0.1733, 0.5287], ["Sc", 0.3477, 0.5411, 0.5968], ["O", 0.2684, 0.4234, 0.7134], ["Sc", 0.6163, 0.1168, 0.8403], ["O", 0.4668, 0.9909, 0.5], ["Sc", 0.9417, 0.9008, 0.5304], ["O", 0.2131, 0.1705, 0.5654], ["O", 0.3808, 0.8849, 0.6645], ["Sc", 0.4254, 0.0523, 0.6666], ["O", 0.897, 0.8501, 0.8604], ["O", 0.6882, 0.9326, 0.8173], ["Sc", 0.3757, 0.2229, 0.9066], ["Sc", 0.9313, 0.1527, 0.845], ["O", 0.222, 0.6684, 0.9052], ["Al", 0.1237, 0.6048, 0.9383], ["O", 0.271, 0.9511, 0.7883], ["O", 0.2769, 0.3372, 0.8723], ["Al", 0.0264, 0.9175, 0.6996], ["O", 0.4869, 0.3056, 0.9522], ["Al", 0.7732, 0.6055, 0.5149], ["O", 0.7842, 0.6328, 0.7194], ["O", 0.0057, 0.7523, 0.9443], ["O", 0.3224, 0.7635, 0.4962], ["O", 0.7275, 0.4579, 0.5363], ["O", 0.8242, 0.8788, 0.5922], ["O", 0.7208, 0.2832, 0.921], ["Sc", 0.1359, 0.0712, 0.6153], ["O", 0.5628, 0.4923, 0.8875], ["Al", 0.5737, 0.4459, 0.547], ["O", 0.0073, 0.3453, 0.5406], ["O", 0.6312, 0.1238, 0.9766], ["O", 0.8152, 0.2679, 0.4891], ["Sc", 0.9634, 0.4308, 0.8218], ["O", 0.9181, 0.2693, 0.7925], ["O", 0.9144, 0.45, 0.6702], ["O", 0.5356, 0.072, 0.7855], ["O", 0.4932, 0.4649, 0.5015], ["Sc", 0.7455, 0.3054, 0.7622], ["Sc", 0.439, 0.9066, 0.9052], ["O", 0.9584, 0.5585, 0.5869], ["O", 0.0997, 0.8936, 0.5005], ["Sc", 0.1469, 0.365, 0.9144], ["Sc", 0.8529, 0.8808, 0.7911], ["Sc", 0.8582, 0.661, 0.8557], ["O", 0.9938, 0.3129, 0.8702], ["O", 0.2208, 0.1759, 0.8067], ["Sc", 0.6527, 0.2003, 0.6025], ["Al", 0.9415, 0.3189, 0.6351], ["O", 0.3663, 0.6615, 0.643], ["O", 0.737, 0.9086, 0.7355], ["O", 0.5051, 0.8247, 0.7492], ["Al", 0.7406, 0.0411, 0.6991], ["O", 0.7153, 0.0765, 0.5636], ["Sc", 0.2391, 0.7982, 0.6352], ["Sc", 0.0914, 0.6887, 0.7716], ["O", 0.8027, 0.1638, 0.7266], ["O", 0.0197, 0.1819, 0.6435], ["O", 0.3998, 0.3758, 0.797], ["Sc", 0.8695, 0.0495, 0.6182], ["Sc", 0.1968, 0.3051, 0.6635], ["Al", 0.0057, 0.5627, 0.6404], ["O", 0.3738, 0.147, 0.7205], ["Sc", 0.2206, 0.0205, 0.8461], ["O", 0.0012, 0.2383, 0.9491], ["O", 0.5278, 0.5712, 0.5807], ["O", 0.9061, 0.6929, 0.6472], ["O", 0.6675, 0.5145, 0.9543], ["Al", 0.8617, 0.3842, 0.5197], ["Al", 0.731, 0.5888, 0.7708], ["Sc", 0.5516, 0.3912, 0.834], ["O", 0.2249, 0.2162, 0.9395], ["Sc", 0.4852, 0.7495, 0.6868], ["O", 0.1446, 0.4081, 0.7977], ["O", 0.2404, 0.7344, 0.7306], ["Al", 0.6032, 0.3845, 0.9271], ["Sc", 0.4679, 0.4414, 0.7436], ["Sc", 0.2685, 0.5962, 0.6945], ["Sc", 0.7727, 0.0936, 0.5017], ["Al", 0.2496, 0.7434, 0.8611], ["O", 0.2288, 0.4732, 0.9524], ["Al", 0.6162, 0.6962, 0.5945], ["O", 0.4899, 0.122, 0.6153], ["O", 0.721, 0.0877, 0.6468], ["O", 0.0209, 0.5013, 0.9186], ["O", 0.6458, 0.1288, 0.4596], ["O", 0.78, 0.1009, 0.8725], ["Sc", 0.1663, 0.7418, 0.5311], ["Sc", 0.7362, 0.8984, 0.8829], ["Al", 0.8999, 0.5242, 0.7182], ["O", 0.2011, 0.5537, 0.5601], ["Sc", 0.3717, 0.2335, 0.5915], ["O", 0.1249, 0.9894, 0.9563], ["Sc", 0.2377, 0.0874, 0.7529], ["O", 0.5759, 0.2987, 0.7324], ["Sc", 0.8818, 0.3889, 0.914], ["O", 0.0906, 0.2801, 0.7197], ["O", 0.5176, 0.7295, 0.9401], ["O", 0.0147, 0.7685, 0.5633], ["Al", 0.5172, 0.1575, 0.7401], ["O", 0.3438, 0.0513, 0.8888], ["O", 0.0898, 0.0377, 0.7256], ["O", 0.0781, 0.4011, 0.6225], ["O", 0.9034, 0.5191, 0.4969], ["O", 0.7137, 0.7201, 0.8925], ["O", 0.6611, 0.6296, 0.4742], ["O", 0.5339, 0.3161, 0.5737], ["O", 0.8668, 0.7308, 0.4874], ["O", 0.7609, 0.9184, 0.5104], ["O", 0.7752, 0.7046, 0.8022], ["O", 0.1427, 0.632, 0.6502], ["O", 0.5787, 0.0472, 0.7073], ["Al", 0.7064, 0.1196, 0.9245], ["O", 0.2726, 0.8349, 0.5758], ["O", 0.0022, 0.0482, 0.5722], ["O", 0.1219, 0.6261, 0.9945], ["Al", 0.6044, 0.9341, 0.7672], ["O", 0.5694, 0.8308, 0.5689], ["O", 0.7885, 0.9874, 0.9435], ["Al", 0.8925, 0.7152, 0.5912], ["O", 0.0625, 0.0746, 0.8824], ["O", 0.6753, 0.2714, 0.8147], ["Al", 0.1366, 0.4096, 0.7436], ["O", 0.2739, 0.1544, 0.6451], ["O", 0.3221, 0.3837, 0.6222], ["O", 0.8819, 0.9542, 0.6773], ["O", 0.9489, 0.0585, 0.4941], ["Al", 0.6984, 0.917, 0.5602], ["O", 0.6057, 0.5018, 0.7808], ["O", 0.1199, 0.6555, 0.4743], ["O", 0.3693, 0.8868, 0.9688], ["O", 0.9955, 0.6129, 0.8173], ["O", 0.0537, 0.5421, 0.7316], ["Al", 0.263, 0.3249, 0.8183], ["O", 0.5148, 0.2453, 0.868]]}, "structure_after_r2scan": {"lattice_angstrom": [[11.347, 0.0, 0.0], [0.0, 11.347, 0.0], [0.0, 0.0, 31.892]], "sites_fractional": [["Al", 0.0663, 0.9981, 0.4607], ["Ga", 0.2203, 0.2235, 0.429], ["Al", 0.968, 0.608, 0.4685], ["Ga", 0.2411, 0.7237, 0.4438], ["Al", 0.5266, 0.0288, 0.4527], ["Ga", 0.7505, 0.2487, 0.4381], ["Al", 0.5366, 0.532, 0.4566], ["Ga", 0.7485, 0.7404, 0.4418], ["As", 0.1108, 0.3866, 0.4054], ["As", 0.387, 0.1223, 0.4014], ["As", 0.1342, 0.8747, 0.4018], ["As", 0.3866, 0.6144, 0.4043], ["As", 0.6247, 0.3888, 0.404], ["As", 0.8895, 0.1191, 0.4018], ["As", 0.6232, 0.8806, 0.4047], ["As", 0.8815, 0.6254, 0.3979], ["Al", 0.0009, 0.2526, 0.3572], ["Ga", 0.2539, 0.9994, 0.3557], ["Al", 0.0039, 0.7556, 0.3559], ["Ga", 0.2492, 0.4928, 0.3586], ["Al", 0.5043, 0.2564, 0.3569], ["Ga", 0.7552, 0.0041, 0.3578], ["Al", 0.4999, 0.7505, 0.3585], ["Ga", 0.7519, 0.4994, 0.3557], ["As", 0.1246, 0.125, 0.3113], ["As", 0.3754, 0.375, 0.3113], ["As", 0.1246, 0.625, 0.3113], ["As", 0.3754, 0.875, 0.3113], ["As", 0.6246, 0.125, 0.3113], ["As", 0.8754, 0.375, 0.3113], ["As", 0.6246, 0.625, 0.3113], ["As", 0.8754, 0.875, 0.3113], ["Al", 0.0, 0.0, 0.2669], ["Ga", 0.25, 0.25, 0.2669], ["Al", 0.0, 0.5, 0.2669], ["Ga", 0.25, 0.75, 0.2669], ["Al", 0.5, 0.0, 0.2669], ["Ga", 0.75, 0.25, 0.2669], ["Al", 0.5, 0.5, 0.2669], ["Ga", 0.75, 0.75, 0.2669], ["As", 0.1246, 0.375, 0.2224], ["As", 0.3754, 0.125, 0.2224], ["As", 0.1246, 0.875, 0.2224], ["As", 0.3754, 0.625, 0.2224], ["As", 0.6246, 0.375, 0.2224], ["As", 0.8754, 0.125, 0.2224], ["As", 0.6246, 0.875, 0.2224], ["As", 0.8754, 0.625, 0.2224], ["Al", 0.0, 0.25, 0.1779], ["Ga", 0.25, 0.0, 0.1779], ["Al", 0.0, 0.75, 0.1779], ["Ga", 0.25, 0.5, 0.1779], ["Al", 0.5, 0.25, 0.1779], ["Ga", 0.75, 0.0, 0.1779], ["Al", 0.5, 0.75, 0.1779], ["Ga", 0.75, 0.5, 0.1779], ["As", 0.1246, 0.125, 0.1334], ["As", 0.3754, 0.375, 0.1334], ["As", 0.1246, 0.625, 0.1334], ["As", 0.3754, 0.875, 0.1334], ["As", 0.6246, 0.125, 0.1334], ["As", 0.8754, 0.375, 0.1334], ["As", 0.6246, 0.625, 0.1334], ["As", 0.8754, 0.875, 0.1334], ["Al", 0.9984, 0.0036, 0.0887], ["Ga", 0.2496, 0.2474, 0.087], ["Al", 0.9967, 0.5026, 0.0881], ["Ga", 0.2506, 0.7482, 0.0885], ["Al", 0.4948, 0.0018, 0.0858], ["Ga", 0.7501, 0.2479, 0.0899], ["Al", 0.4981, 0.5021, 0.088], ["Ga", 0.7416, 0.7556, 0.0886], ["As", 0.1158, 0.3684, 0.0438], ["As", 0.3663, 0.121, 0.0373], ["As", 0.1181, 0.8716, 0.046], ["As", 0.379, 0.6291, 0.04], ["As", 0.6176, 0.3662, 0.046], ["As", 0.872, 0.1249, 0.0426], ["As", 0.612, 0.8684, 0.0392], ["As", 0.8642, 0.6318, 0.0446], ["Al", 0.9588, 0.281, 0.9988], ["Ga", 0.2463, 0.9681, 0.9959], ["Al", 0.0065, 0.7366, 0.0008], ["Ga", 0.2279, 0.5137, 0.0047], ["Al", 0.5233, 0.2251, 0.9974], ["Ga", 0.7319, 0.0084, 0.0004], ["Al", 0.4636, 0.7746, 0.9889], ["Ga", 0.7521, 0.4872, 0.0057], ["O", 0.1487, 0.1313, 0.4701], ["O", 0.1435, 0.8737, 0.8504], ["Sc", 0.0495, 0.8696, 0.9042], ["Sc", 0.9676, 0.1566, 0.7489], ["O", 0.5862, 0.0108, 0.8969], ["O", 0.8268, 0.4841, 0.8612], ["O", 0.9373, 0.0365, 0.7967], ["O", 0.1096, 0.9177, 0.6515], ["Al", 0.0754, 0.4635, 0.5681], ["O", 0.8241, 0.3082, 0.5898], ["O", 0.2356, 0.6854, 0.8079], ["O", 0.4411, 0.6006, 0.719], ["O", 0.7508, 0.6685, 0.5676], ["O", 0.977, 0.814, 0.7395], ["Sc", 0.3437, 0.7993, 0.7767], ["O", 0.6354, 0.7371, 0.6502], ["Al", 0.1017, 0.1237, 0.9324], ["Sc", 0.7922, 0.7767, 0.6843], ["O", 0.8381, 0.4635, 0.7639], ["Al", 0.6111, 0.6247, 0.9173], ["O", 0.8657, 0.3931, 0.9815], ["O", 0.3809, 0.818, 0.8563], ["Sc", 0.412, 0.8556, 0.5331], ["Sc", 0.0678, 0.1695, 0.5277], ["Sc", 0.3395, 0.5477, 0.5984], ["O", 0.2667, 0.4253, 0.7132], ["Sc", 0.6167, 0.115, 0.8394], ["O", 0.4698, 0.9826, 0.5], ["Sc", 0.9375, 0.8877, 0.5273], ["O", 0.2116, 0.1656, 0.565], ["O", 0.3799, 0.8875, 0.6643], ["Sc", 0.4244, 0.0554, 0.6643], ["O", 0.8987, 0.8457, 0.8613], ["O", 0.6905, 0.9289, 0.8191], ["Sc", 0.372, 0.223, 0.9061], ["Sc", 0.9315, 0.1516, 0.8461], ["O", 0.1731, 0.7145, 0.9039], ["Al", 0.1059, 0.6141, 0.9379], ["O", 0.2813, 0.9588, 0.7845], ["O", 0.271, 0.3379, 0.8717], ["Al", 0.022, 0.9183, 0.6989], ["O", 0.4832, 0.3055, 0.9517], ["Al", 0.7674, 0.5981, 0.5156], ["O", 0.7811, 0.6296, 0.7191], ["O", 0.985, 0.7521, 0.9466], ["O", 0.3178, 0.7596, 0.495], ["O", 0.7105, 0.4592, 0.5361], ["O", 0.8192, 0.8713, 0.593], ["O", 0.7138, 0.2832, 0.92], ["Sc", 0.13, 0.0748, 0.6148], ["O", 0.5597, 0.4911, 0.8885], ["Al", 0.5596, 0.4497, 0.5462], ["O", 0.0159, 0.3398, 0.5413], ["O", 0.6272, 0.125, 0.9768], ["O", 0.8104, 0.2637, 0.4961], ["Sc", 0.9625, 0.4308, 0.822], ["O", 0.9182, 0.2698, 0.7937], ["O", 0.9093, 0.446, 0.6684], ["O", 0.5508, 0.0713, 0.781], ["O", 0.4794, 0.4701, 0.5009], ["Sc", 0.7433, 0.3065, 0.7634], ["Sc", 0.4358, 0.9084, 0.9055], ["O", 0.9586, 0.5547, 0.5876], ["O", 0.0954, 0.8849, 0.4987], ["Sc", 0.1426, 0.3678, 0.9144], ["Sc", 0.8545, 0.8808, 0.7926], ["Sc", 0.8548, 0.6604, 0.856], ["O", 0.9928, 0.3147, 0.8708], ["O", 0.2199, 0.1804, 0.804], ["Sc", 0.6526, 0.2052, 0.5995], ["Al", 0.9354, 0.3221, 0.6291], ["O", 0.368, 0.6641, 0.6458], ["O", 0.7346, 0.9134, 0.7351], ["O", 0.5057, 0.8265, 0.7494], ["Al", 0.743, 0.0497, 0.6969], ["O", 0.7174, 0.0704, 0.5657], ["Sc", 0.2388, 0.7994, 0.6361], ["Sc", 0.087, 0.6885, 0.7711], ["O", 0.8012, 0.1638, 0.7292], ["O", 0.0025, 0.1817, 0.6388], ["O", 0.398, 0.3805, 0.7972], ["Sc", 0.8689, 0.0383, 0.6157], ["Sc", 0.1994, 0.311, 0.6631], ["Al", 0.0089, 0.5587, 0.6406], ["O", 0.3777, 0.1483, 0.7189], ["Sc", 0.2208, 0.0272, 0.8428], ["O", 0.9972, 0.2322, 0.9484], ["O", 0.518, 0.5731, 0.5814], ["O", 0.9089, 0.6898, 0.6482], ["O", 0.668, 0.5158, 0.9546], ["Al", 0.8494, 0.3735, 0.5337], ["Al", 0.7323, 0.5865, 0.7711], ["Sc", 0.5502, 0.3894, 0.8349], ["O", 0.2206, 0.2197, 0.9392], ["Sc", 0.4852, 0.7521, 0.6871], ["O", 0.1426, 0.4111, 0.7968], ["O", 0.2334, 0.7409, 0.729], ["Al", 0.6008, 0.3874, 0.9291], ["Sc", 0.4691, 0.4425, 0.7445], ["Sc", 0.269, 0.5985, 0.696], ["Sc", 0.7718, 0.0883, 0.5017], ["Al", 0.2396, 0.7524, 0.8572], ["O", 0.2243, 0.4949, 0.9464], ["Al", 0.6137, 0.6927, 0.5953], ["O", 0.4926, 0.1255, 0.6134], ["O", 0.745, 0.1272, 0.6465], ["O", 0.0122, 0.5047, 0.9174], ["O", 0.6442, 0.1269, 0.4605], ["O", 0.7786, 0.1008, 0.873], ["Sc", 0.1642, 0.7352, 0.5307], ["Sc", 0.7422, 0.8989, 0.8863], ["Al", 0.8963, 0.5209, 0.7165], ["O", 0.1994, 0.5536, 0.5593], ["Sc", 0.3685, 0.2343, 0.5903], ["O", 0.1311, 0.9837, 0.9529], ["Sc", 0.2372, 0.0934, 0.7498], ["O", 0.5769, 0.3, 0.7322], ["Sc", 0.8758, 0.3882, 0.9136], ["O", 0.0933, 0.2773, 0.7192], ["O", 0.5156, 0.7291, 0.9401], ["O", 0.0119, 0.7646, 0.5635], ["Al", 0.5238, 0.1557, 0.7361], ["O", 0.3389, 0.0511, 0.8884], ["O", 0.0854, 0.0373, 0.7251], ["O", 0.0785, 0.4007, 0.6224], ["O", 0.8981, 0.5082, 0.5032], ["O", 0.7124, 0.7193, 0.8927], ["O", 0.657, 0.6269, 0.4738], ["O", 0.5264, 0.3175, 0.5723], ["O", 0.8644, 0.7215, 0.4885], ["O", 0.7567, 0.9128, 0.5107], ["O", 0.7744, 0.7038, 0.8019], ["O", 0.1486, 0.6267, 0.6484], ["O", 0.5821, 0.0568, 0.6982], ["Al", 0.7007, 0.1201, 0.9247], ["O", 0.2752, 0.8209, 0.5761], ["O", 0.0006, 0.0423, 0.5713], ["O", 0.1156, 0.6312, 0.9938], ["Al", 0.61, 0.9271, 0.7698], ["O", 0.5673, 0.8259, 0.5695], ["O", 0.7822, 0.989, 0.944], ["Al", 0.8909, 0.7084, 0.5918], ["O", 0.0663, 0.0748, 0.8807], ["O", 0.676, 0.2718, 0.8163], ["Al", 0.1339, 0.409, 0.7429], ["O", 0.2708, 0.1576, 0.6444], ["O", 0.3207, 0.3862, 0.6217], ["O", 0.8754, 0.954, 0.676], ["O", 0.9463, 0.05, 0.4935], ["Al", 0.6953, 0.9112, 0.5604], ["O", 0.6084, 0.4976, 0.7813], ["O", 0.1154, 0.6461, 0.4747], ["O", 0.3705, 0.8879, 0.9687], ["O", 0.9936, 0.6135, 0.8168], ["O", 0.0505, 0.5411, 0.7296], ["Al", 0.2611, 0.3281, 0.8176], ["O", 0.5046, 0.2393, 0.8645]]}, "definitions": "The barrier for holes is the channel's valence edge less the insulator's, and that for electrons is the insulator's conduction edge less the channel's. By our own rule, the glass's valence edge passes over one filled level for every 20 anions, which in oxides usually puts it 0.2 to 0.7 eV under the highest, and with nitrogen can put it further. Its conduction edge passes over up to as many empty levels that are spread over fewer than ten atoms.", "run_times": ["r²SCAN and HSE06 on the channel's crystal in our DFT code (8 atoms): 41 s on 16 vCPUs (AMD EPYC).", "melt, quench and vibrations of the glass with PET-MAD, 6 runs (115 atoms): 2,468 to 2,528 s each on 4 vCPUs (AMD EPYC).", "r²SCAN relaxation of the glass in our DFT code, 6 runs (115 atoms): 87 to 407 s each on 16 vCPUs (AMD EPYC, Intel Xeon).", "levels of the glass in our DFT code, once with HSE06 and twice with dielectric-dependent PBE0, 6 runs (115 atoms): 326 to 812 s each on 16 vCPUs (AMD EPYC, Intel Xeon).", "melt and quench of the insulator on the channel with PET-MAD, 10 runs (245 atoms): 1,006 to 1,972 s each on 16 vCPUs (AMD EPYC).", "r²SCAN relaxation of the stack in our DFT code, 10 runs (245 atoms): 187 to 433 s each on 16 vCPUs (Intel Xeon)."]}